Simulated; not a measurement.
{"formula": "ZnCr2S4", "space_group": "Fd-3m", "property": "electric field gradients and quadrupole couplings", "method": {"name": "r²SCAN", "program": "dft", "known_error": "In our tests on 74 crystals, none a known magnet or with a U, 83 quadrupole couplings lay typically 10% from the measured ones, but small ones can be far off, and in four salts with nearly degenerate d orbitals Fe's Mössbauer splittings were mostly 1.6 to 3 times too large."}, "notes": ["The gradients are for atoms at rest. Vzz is the tensor's principal value of largest size. A coupling is the size of eQVzz/h, for the isotope's tabulated quadrupole moment Q (Stone, IAEA, INDC(NDS)-0833, 2021).", "The gradients are those of the magnetic state, whose order, uneven filling of the orbitals or slight distortion can give a site a gradient or an asymmetry that the structure's symmetry forbids. Where it makes a site's atoms differ, the largest is given. An NQR line leaves out the hyperfine field of that order, which would split it.", "The remaining notes are on the crystal's structure and ground state.", "r²SCAN can choose the wrong magnetic order, or give one to a crystal that really has none."], "caution": "The crystal's structure or ground state is in some doubt; see the notes after the results.", "structure": {"origin_choice": 2, "cell": {"a": 10.002}, "sites": [["Zn", "8a", 0.125, 0.125, 0.125], ["Cr", "16d", 0.5, 0.5, 0.5], ["S", "32e", 0.2596, 0.2596, 0.2596]], "relaxed_in": "r²SCAN", "starting_structure": "a measured one from the Crystallography Open Database"}, "values": {"sites": {"Zn": {"Vzz_1e21_V_per_m2": 0.0}, "Cr": {"Vzz_1e21_V_per_m2": -0.85, "asymmetry": 0.0, "isotope": "53Cr", "quadrupole_coupling_size_MHz": 3.08, "highest_NQR_line_MHz": 1.54}, "S": {"Vzz_1e21_V_per_m2": 3.1, "asymmetry": 0.0, "Vzz_axis": "along ⟨111⟩ (towards a neighbouring Zn)", "isotope": "33S", "quadrupole_coupling_size_MHz": 5.19, "highest_NQR_line_MHz": 2.6}}}, "ground_state": {"method": "r²SCAN", "program": "dft", "energy_above_hull_meV_per_atom": 0, "magnetic_order": "ferromagnetic"}, "notes_on_the_results": {"notes": ["By Löwdin's projections, S's p orbital along the axis of Vzz holds 1.62 electrons, and the two across it 1.62 each on average. These counts move charge from anions to cations, so they compare only between sites with like neighbours, and to about 0.03 electron. So small an imbalance says little about the gradient.", "The remaining notes are on the crystal's structure and ground state.", "Without a U, the gap in r²SCAN of a compound with moments on an open d shell can be several times too narrow."]}, "run_times": {"this_property": ["r²SCAN single point with electric field gradients (14 atoms, 6×6×6 k-mesh, spin-polarised): 17 s on 4 vCPUs (AMD EPYC).", "r²SCAN single point (14 atoms, 6×6×6 k-mesh, spin-polarised): 23 s on 4 vCPUs (AMD EPYC).", "Together these used 2.7 vCPU-minutes."]}}